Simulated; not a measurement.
{"formula": "HfRuPtAl", "space_group": "I-4m2", "property": "electric field gradients and quadrupole couplings", "method": {"name": "r²SCAN", "program": "dft", "known_error": "These runs use's own PAW data, which differ from the ground state's."}, "notes": ["The gradients are for atoms at rest. Vzz is the tensor's principal value of largest size. A coupling is the size of eQVzz/h, for the isotope's tabulated quadrupole moment Q (Stone, IAEA, INDC(NDS)-0833, 2021).", "Spin–orbit coupling is left out, which can move the gradients at and beside Hf and Pt. In our tests it moved some heavy elements' by next to nothing, and Bi's in Bi₂Se₃ by over half.", "We haven't compared a gradient at Pt with measurement, so the known error doesn't cover it."], "caution": "Some of these results are doubtful; see the notes after them.", "values": {"sites": {"Hf": {"Vzz_1e21_V_per_m2": -0.9, "asymmetry": 0.0, "isotope": "177Hf", "quadrupole_coupling_size_MHz": 73.5, "highest_NQR_line_MHz": 15.8}, "Ru": {"Vzz_1e21_V_per_m2": 2.23, "asymmetry": 0.0, "isotope": "101Ru", "quadrupole_coupling_size_MHz": 24.9, "highest_NQR_line_MHz": 7.46}, "Pt": {"Vzz_1e21_V_per_m2": 10.4, "asymmetry": 0.0, "Vzz_axis": "along c"}, "Al": {"Vzz_1e21_V_per_m2": 0.32, "asymmetry": 0.0, "isotope": "27Al", "quadrupole_coupling_size_MHz": 1.13, "highest_NQR_line_MHz": 0.338}}}, "structure": {"cell": {"a": 4.251, "c": 6.939}, "sites": [["Hf", "2a", 0, 0, 0], ["Ru", "2c", 0, 0.5, 0.25], ["Pt", "2d", 0, 0.5, 0.75], ["Al", "2b", 0, 0, 0.5]], "relaxed_in": "r²SCAN", "starting_structure": "a calculated one from the Alexandria database"}, "ground_state": {"method": "r²SCAN", "program": "dft", "energy_above_hull_meV_per_atom": 66, "magnetic_order": "none"}, "notes_on_the_results": {"notes": ["By Löwdin's projections in the DFT code, Pt's d orbitals hold 8.87 electrons, and dxy + dx²−y² − (dxz + dyz)/2 − dz² is −0.07, with z along the axis of Vzz. These counts move charge from anions to cations, so they compare only between sites with like neighbours, and to about 0.03 electron. A positive imbalance makes Vzz more positive, but uneven p orbitals, which aren't counted, often outweigh it.", "The gradient at Pt is what is left of large parts that cancel.", "At Hf, Ru and Al, a coarser mesh of k-points may change the gradient by up to a quarter, or by 0.04 × 10²¹ V/m² where it is small.", "The remaining notes are on the crystal's structure and ground state.", "The crystal's relaxation began in space group F-43m with 4 atoms in the primitive cell, and didn't keep that symmetry."]}, "run_times": {"this_property": ["r²SCAN single point with electric field gradients (16 atoms, 768 k-points): 2.3 min on 4 vCPUs (Intel Xeon).", "r²SCAN single point with electric field gradients on a coarser k-mesh as a check (16 atoms, 320 k-points): 39 s on 4 vCPUs (Intel Xeon).", "r²SCAN single point (16 atoms, 864 k-points): 65 s on 16 vCPUs (Intel Xeon).", "Together these used 29 vCPU-minutes."]}}